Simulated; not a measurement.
{"formula": "Cu3Sn", "space_group": "P6_3/mmc", "property": "dilute substitutional solute", "of": {"solute": "Bi"}, "method": {"name": "r²SCAN supercell, relaxed in a fixed cell and corrected for its strain", "program": "dft", "known_error": "In pure non-magnetic metals, plain r²SCAN missed 22 measured heats of solution by 0.13 eV on average and up to 0.5, 32 changes of volume by 0.6 Å³ and up to 3.8, with transition metals' the worst, and 18 bindings with a vacancy by 0.07 eV and up to 0.2, and all three heats at saturation were 0.3 to 0.7 eV too high; no compound was checked."}, "notes": ["One atom of Bi took the place of one of Sn or Cu in a supercell of 48 atoms that repeats every 9.5 Å, and the atoms were relaxed in the fixed cell. Each of two unlike sites was calculated.", "The values leave out spin–orbit coupling.", "The remaining notes are on the crystal's structure and ground state.", "r²SCAN puts grey tin, the reference for Sn, about 0.1 eV per atom too far below white tin, the metal (against the real difference in Mehl et al., arXiv:2010.07168). So a metal's formation energy can be about 0.1 eV too high for each Sn atom, as our fit to measured intermetallics also finds, with a wide scatter. That changes its energy above the hull only where elemental Sn is a competing phase."], "values": {"replaces": "Sn", "heat_of_solution_from_its_element_eV": 0.86, "chemical_potential_of_the_replaced_atom_for_that_heat_from_its_element_eV": 0.0, "heat_of_solution_at_saturation_eV": 0.86, "change_of_volume_Å3_per_solute_atom": 6.8}, "structure": {"cell": {"a": 5.512, "c": 4.27}, "sites": [["Cu", "6h", 0.8446, 0.6892, 0.25], ["Sn", "2c", "1/3", "2/3", 0.25]], "relaxed_in": "r²SCAN", "starting_structure": "a calculated one from the Materials Project"}, "ground_state": {"method": "r²SCAN", "program": "dft", "energy_above_hull_meV_per_atom": 26, "magnetic_order": "none"}, "notes_on_the_results": {"notes": ["Its heat of solution on Sn is 0.86 eV, counted from rhombohedral Bi (space group R-3m). By these energies the host lies above a mixture of other phases, and so can't grow in equilibrium. The conditions that those would set stand in for its growth, with a chemical potential, counted from the element at 0 K, of 0.00 eV for Sn. The heat would be 2.59 eV on Cu. None of the compounds of Bi that were calculated would form first in that growth, so the heat at saturation is the same. The higher the heat at saturation, the less dissolves. The host lies 26 meV per atom above its competing phases of other formulas, and is taken as level with them for the chemical potentials, which is a convention: setting them by the host and some of those phases could move a heat by many times that much.", "With the Bi on Sn, relaxing moves the nearest atoms: 12 Cu by 0.09 Å outwards on average. The Bi stays on the site, and as nearest neighbours has 12 Cu at 2.84 Å. By the cell's stress and the host's bulk modulus, each atom of Bi would swell the crystal by 6.8 Å³, or 48% of a mean atom's volume. For the fixed cell's strain, 0.02 eV has been taken off its energy there. This state has no moments, and no run started with one on the solute.", "On Cu the Bi would change the volume by +23.2 Å³, and has 8 Cu at 2.66 to 3.21 Å and 4 Sn at 3.03 to 3.09 Å.", "No site between the atoms was calculated. Each cell was relaxed again after the Bi had been pushed 0.3 Å off its place, so that no symmetry could hold it. That gained no more than 0.02 eV. A lower form may still have been missed. Zero-point motion and the entropy of vibrations are left out."]}, "run_times": {"this_property": ["Choice of a supercell: 2 s on 16 vCPUs (Intel Xeon).", "r²SCAN single point, 3 runs (8 atoms, 1,296 k-points): 19 to 21 s each on 4 vCPUs (AMD EPYC), summing to 59 s.", "r²SCAN single point, 4 runs (48 atoms): from 69 s (3×3×3 k-mesh, spin-polarised) to 4.5 min (6×6×6 k-mesh) on 16 vCPUs (AMD EPYC), summing to 10 min.", "r²SCAN relaxation in a fixed cell, 6 runs (48 atoms, 3×3×3 k-mesh): from 37 s to 1.9 min (both of those: 5 steps) on 16 vCPUs (AMD EPYC), summing to 8.3 min.", "Together these used 5.0 vCPU-hours.", "Its runs, timed or not, include those on the perfect crystal, but not any shared ones behind its elements' energies and its competing phases."]}}